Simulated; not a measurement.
{"formula": "Ca2ZnMoN4", "space_group": "Pmn2_1", "property": "electric field gradients and quadrupole couplings", "method": {"name": "r²SCAN", "program": "dft", "known_error": "In our tests on 74 crystals, 83 quadrupole couplings of various elements lay typically 10% from the measured ones, and within 25% four times in five, though small ones can be far off."}, "notes": ["The gradients are for atoms at rest. Vzz is the tensor's principal value of largest size. A coupling is the size of eQVzz/h, for the isotope's tabulated quadrupole moment Q (Stone, IAEA, INDC(NDS)-0833, 2021). A site's number counts its element's sites in the structure's order.", "The remaining notes are on the crystal's structure and ground state.", "The gap in r²SCAN is typically 20 to 30% too narrow, by our tests."], "caution": "Some of these results are doubtful; see the notes after them.", "structure": {"cell": {"a": 6.979, "b": 6.316, "c": 5.451}, "sites": [["Ca", "4b", 0.2477, 0.1837, 0], ["Zn", "2a", 0, 0.3357, 0.4855], ["Mo", "2a", 0, 0.661, 0.9794], ["N", "2a", 0, 0.3984, 0.1231], ["N", "2a", 0, 0.6223, 0.6465], ["N", "4b", 0.2296, 0.8106, 0.0518]], "relaxed_in": "r²SCAN", "starting_structure": "a calculated one from the Alexandria database"}, "values": {"sites": {"Ca": {"Vzz_1e21_V_per_m2": -3.18, "asymmetry": 0.21, "isotope": "43Ca", "quadrupole_coupling_size_MHz": 3.14, "highest_NQR_line_MHz": 0.669}, "Zn": {"Vzz_1e21_V_per_m2": 1.43, "asymmetry": 0.99, "isotope": "67Zn", "quadrupole_coupling_size_MHz": 4.23, "highest_NQR_line_MHz": 1.12}, "Mo": {"Vzz_1e21_V_per_m2": 7.79, "asymmetry": 0.71, "isotope": "95Mo", "quadrupole_coupling_size_MHz": 4.14, "highest_NQR_line_MHz": 1.15}, "N1": {"Vzz_1e21_V_per_m2": 1.89, "asymmetry": 0.14, "Vzz_axis": "towards a neighbouring Zn", "isotope": "14N", "quadrupole_coupling_size_MHz": 0.934, "highest_NQR_line_MHz": 0.734}, "N2": {"Vzz_1e21_V_per_m2": 1.79, "asymmetry": 0.49, "Vzz_axis": "towards a neighbouring Zn", "isotope": "14N", "quadrupole_coupling_size_MHz": 0.883, "highest_NQR_line_MHz": 0.772}, "N3": {"Vzz_1e21_V_per_m2": 2.74, "asymmetry": 0.37, "Vzz_axis": "at 53° to its shortest bond (to Mo)", "isotope": "14N", "quadrupole_coupling_size_MHz": 1.35, "highest_NQR_line_MHz": 1.14}}}, "ground_state": {"method": "r²SCAN", "program": "dft", "energy_above_hull_meV_per_atom": 41, "magnetic_order": "none"}, "notes_on_the_results": {"notes": ["By Löwdin's projections, N1's p orbital along the axis of Vzz holds 1.43 electrons, and the two across it 1.44 each on average; N2's p orbital along the axis of Vzz holds 1.44 electrons, and the two across it 1.42 each on average; N3's p orbital along the axis of Vzz holds 1.41 electrons, and the two across it 1.46 each on average. These counts move charge from anions to cations, so they compare only between sites with like neighbours, and to about 0.03 electron. In our tests an imbalance of under 0.2 electron followed the gradient poorly.", "Where the asymmetry is near 1, Vzz's sign and axis say little."]}, "run_times": {"this_property": ["r²SCAN single point with electric field gradients (16 atoms, 160 k-points): 28 s on 4 vCPUs (AMD EPYC).", "r²SCAN single point (16 atoms, 160 k-points): 39 s on 4 vCPUs (AMD EPYC).", "Together these used 4.5 vCPU-minutes."]}}